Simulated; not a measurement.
{"material": "Zr5Sn3", "space_group": "P6_3/mcm (193)", "method": "Plane-wave PAW DFT in our DFT code, on a perfect, fully ordered crystal, which may really be disordered, or stable only at another pressure or temperature. The main method, r²SCAN, relaxed it at 0 K within its space group, and searched its primitive cell for a lower electronic or magnetic state. Its Fermi surface is in r²SCAN, PBEsol, LAK (the meta-GGA of Lebeda, Aschebrock and Kümmel), HSE06 and r²SCAN with spin–orbit coupling, all from that structure and any moments, with no further search. Spin–orbit coupling is left out unless it's named. The interpolated bands were cut into sheets at a row of energies, for a thermal mean at 295 K, and Chambers's formula was summed over the electrons' semiclassical orbits on them, without magnetic breakdown. Except in any section on phonons, the scattering isn't calculated. Every state is assumed to have either the same mean free path λ or the same relaxation time, whose size then cancels from the weak-field Hall coefficient. In r²SCAN, PBEsol, LAK and r²SCAN with spin–orbit coupling the sheets are the program's coarser ones, since the run with the usual ones failed. The Hall tensors for assumed scattering in r²SCAN, PBEsol, LAK and r²SCAN with spin–orbit coupling, at 295 K, and any bands' parts of them, come instead from further runs, in which our own code summed the weak-field limit of Chambers's formula over the sheets' triangles, with no orbits. Those sheets were cut at the usual accuracy, though in LAK and r²SCAN with spin–orbit coupling without the program's optional refinement.", "definitions": "The Hall tensor R is that of E = (R B) × J, and is negative for electrons. Its mean is a third of its trace. The Hall density is 1/|eR|, from that mean, and counts the carriers only for a single round pocket. ρλ is the resistivity times an equal path, and its mean is that of the mean conductivity. The Hall mobility is the size of the mean R over the mean resistivity, so in an anisotropic metal it mixes directions. It's left out where the anisotropy is extreme, or puts it above the mobility for every choice of axes. The ballistic conductance is per area of the named plane. x lies along a, y in the plane of a and b, and z at right angles to both.", "tests": "Our tests, as shares of a Hall tensor's largest component (or of 0.5e-10 m³/C, if that is more), for assumed scattering: in the main method, finer meshes and sheets moved about 4,000 metals' tensors at 0 K by a median 0.3%, about one in 100 by over 10%, and the worst by 56%. Our own sum over the triangles stands in for the orbits where the usual sheets failed, where ρλ differs over tenfold between directions, or where the tensors at 0 and 295 K lie very far apart. In PBEsol, VASP with BoltzTraP2 repeated 131 cells of up to 8 atoms within a median 2.5% for equal paths and 5% for equal times, though a tenth were over about 20% off, and the worst 73%. The finer settings moved the mean transverse magnetoresistance at 100 T nm by a median 0.3% of itself and up to 20%, where it's over 0.001%. HSE06's k-mesh is twice as coarse as the others', and neither it nor the phonons' meshes were tested.", "lab_check": "Our Hall coefficients missed their lab check, which was fixed beforehand for equal paths. In 15 nonmagnetic compounds at room temperature, two of them silicides and none an aluminide, the main method's differed from the measured ones by a median 59%, with one sign wrong, and 5 of 14 elements' signs were wrong too. For equal times the compounds' differed by 57%, with no sign wrong. With the phonons' own scattering they differed by 39%, with no sign wrong, in the 14 that gave a value. Most of the measurements are of films or were read off figures, and three doubtful ones were left out. Other studies of three of our worst misses, which we looked for only afterwards, differ from those used by up to tenfold and lie nearer to ours, so these figures may overstate our errors up to twofold.", "series": ["The Sn–Zr system: Hall coefficients", "Crystals in P6_3/mcm with 6 Sn and 4+6 X in the primitive cell: Hall coefficients", "Crystals in P6_3/mcm with 4+6 Zr and 6 X in the primitive cell: Hall coefficients"], "doubts": ["Some of these results are doubtful; see the notes after them."], "with_the_phonons'_scattering": "Its phonons weren't calculated, so its stability is unchecked too.", "Hall_coefficient_at_295_K_for_assumed_scattering_1e-10_m3_C": {"r²SCAN": {"equal_mean_free_paths": {"field along a": -1.32, "field along c": 10.4, "mean": 2.58}, "equal_relaxation_times": {"field along a": 1.17, "field along c": 15.4, "mean": 5.92}}, "PBEsol": {"equal_mean_free_paths": {"field along a": -1.7, "field along c": 8.27, "mean": 1.62}, "equal_relaxation_times": {"field along a": 0.869, "field along c": 15.1, "mean": 5.6}}, "LAK": {"equal_mean_free_paths": {"field along a": -0.471, "field along c": 9.55, "mean": 2.87}, "equal_relaxation_times": {"field along a": 1.49, "field along c": 15.2, "mean": 6.07}}, "HSE06": {"equal_mean_free_paths": {"field along a": 1.31, "field along c": 16.4, "mean": 6.35}, "equal_relaxation_times": {"field along a": 3.12, "field along c": 17.6, "mean": 7.94}}, "r²SCAN with spin–orbit coupling": {"equal_mean_free_paths": {"field along a": -1.21, "field along c": 11.0, "mean": 2.88}, "equal_relaxation_times": {"field along a": 1.38, "field along c": 15.7, "mean": 6.16}}}, "its_mean_for_equal_paths": {"sign": "All 5 methods with a value have it positive, though they share that assumption.", "range_across_methods_1e-10_m3_C": 4.73, "as_percent_of_their_mean_size": 150.0}, "from_that_mean": {"r²SCAN": {"sign": "as of holes", "Hall_density_1e22_per_cm3": 2.42, "Hall_density_per_atom": 0.551, "Hall_mobility_for_each_nm_of_path_cm2_V_s": 0.886}, "PBEsol": {"sign": "as of holes", "Hall_density_1e22_per_cm3": 3.84, "Hall_density_per_atom": 0.876, "Hall_mobility_for_each_nm_of_path_cm2_V_s": 0.566}, "LAK": {"sign": "as of holes", "Hall_density_1e22_per_cm3": 2.17, "Hall_density_per_atom": 0.495, "Hall_mobility_for_each_nm_of_path_cm2_V_s": 0.959}, "HSE06": {"sign": "as of holes", "Hall_density_1e22_per_cm3": 0.984, "Hall_density_per_atom": 0.224, "Hall_mobility_for_each_nm_of_path_cm2_V_s": 2.08}, "r²SCAN with spin–orbit coupling": {"sign": "as of holes", "Hall_density_1e22_per_cm3": 2.17, "Hall_density_per_atom": 0.495, "Hall_mobility_for_each_nm_of_path_cm2_V_s": 0.984}}, "by_band_in_r²SCAN_for_equal_paths": {"about": "The bands near the Fermi level, upwards in energy, but for those with next to no part. Two that a screw axis sticks together on a face of the zone count as one.", "bands": [{"percent_of_the_conductivity": 51.6, "part_of_the_mean_Hall_coefficient_1e-10_m3_C": 4.99}, {"percent_of_the_conductivity": 48.4, "part_of_the_mean_Hall_coefficient_1e-10_m3_C": -2.41}]}, "magnetoresistance": {"about": "The rise of the resistivity in a field, in % and to no finer than 0.001, for equal paths. It depends only on the field times the path. A mean is over fields and currents along x, y and z. These values have no lab check.", "transverse_mean": {"r²SCAN": {"100 T nm": 2.1, "1000 T nm": 46.0}, "PBEsol": {"100 T nm": 2.1, "1000 T nm": 46.0}, "LAK": {"100 T nm": 1.8, "1000 T nm": 44.0}, "HSE06": {"100 T nm": 1.7, "1000 T nm": 42.0}, "r²SCAN with spin–orbit coupling": {"100 T nm": 2.1, "1000 T nm": 47.0}}, "longitudinal_mean": {"r²SCAN": {"100 T nm": 0.85, "1000 T nm": 15.0}, "PBEsol": {"100 T nm": 0.9, "1000 T nm": 16.0}, "LAK": {"100 T nm": 0.71, "1000 T nm": 14.0}, "HSE06": {"100 T nm": 0.67, "1000 T nm": 14.0}, "r²SCAN with spin–orbit coupling": {"100 T nm": 0.78, "1000 T nm": 14.0}}, "in_r²SCAN_at_100_T_nm": {"field along x": {"current along x": 1.2, "current along y": 2.8, "current along z": 1.4}, "field along y": {"current along x": 2.9, "current along y": 1.2, "current along z": 1.4}, "field along z": {"current along x": 2.0, "current along y": 2.0, "current along z": 0.18}}}, "Fermi_surface": {"r²SCAN": {"rho_lambda_1e-16_ohm_m2": {"along a": 37.1, "along c": 20.4, "mean": 29.1}, "mean_speed_1e5_m_s": 3.58, "ballistic_conductance_1e15_S_m2": {"(0001)": 0.317, "(10-10)": 0.211, "(11-20)": 0.214, "(10-11)": 0.288}}, "PBEsol": {"rho_lambda_1e-16_ohm_m2": {"along a": 36.8, "along c": 20.0, "mean": 28.7}, "mean_speed_1e5_m_s": 3.32, "ballistic_conductance_1e15_S_m2": {"(0001)": 0.322, "(10-10)": 0.213, "(11-20)": 0.216, "(10-11)": 0.293}}, "LAK": {"rho_lambda_1e-16_ohm_m2": {"along a": 37.9, "along c": 21.1, "mean": 29.9}, "mean_speed_1e5_m_s": 3.66, "ballistic_conductance_1e15_S_m2": {"(0001)": 0.307, "(10-10)": 0.206, "(11-20)": 0.209, "(10-11)": 0.28}}, "HSE06": {"rho_lambda_1e-16_ohm_m2": {"along a": 37.1, "along c": 22.4, "mean": 30.4}, "mean_speed_1e5_m_s": 4.28, "ballistic_conductance_1e15_S_m2": {"(0001)": 0.291, "(10-10)": 0.206, "(11-20)": 0.21, "(10-11)": 0.271}}, "r²SCAN with spin–orbit coupling": {"rho_lambda_1e-16_ohm_m2": {"along a": 37.1, "along c": 20.5, "mean": 29.2}, "mean_speed_1e5_m_s": 3.55, "ballistic_conductance_1e15_S_m2": {"(0001)": 0.313, "(10-10)": 0.21, "(11-20)": 0.213, "(10-11)": 0.287}}}, "at_0_K": {"Hall_coefficient_1e-10_m3_C": {"r²SCAN": {"equal_mean_free_paths": {"field along a": -1.31, "field along c": 14.1, "mean": 3.81}, "equal_relaxation_times": {"field along a": 1.44, "field along c": 17.0, "mean": 6.63}}}, "largest_change_of_a_component_with_finer_meshes_and_sheets_in_r²SCAN": {"equal_mean_free_paths": {"1e-10_m3_C": 0.43, "percent_of_the_largest_component": 3.0}, "equal_relaxation_times": {"1e-10_m3_C": 0.12, "percent_of_the_largest_component": 0.7}}}, "copper_calculated_likewise": {"Hall_coefficient_at_295_K_1e-10_m3_C": {"with_the_phonons'_scattering": {"r²SCAN": -0.399, "PBEsol": -0.389, "RPBE": -0.477}, "equal_mean_free_paths": {"r²SCAN": -0.357, "PBEsol": -0.358, "LAK": -0.35, "HSE06": -0.375}, "equal_relaxation_times": {"r²SCAN": -0.452, "PBEsol": -0.453, "LAK": -0.444, "HSE06": -0.472}}, "transverse_magnetoresistance_at_100_T_nm_percent": {"r²SCAN": 0.027, "PBEsol": 0.027, "LAK": 0.027, "HSE06": 0.028}}, "structure_in_r²SCAN": {"conventional_cell": {"lengths_A": [8.5202, 8.5202, 5.7994], "angles_deg": [90.0, 90.0, 120.0]}, "primitive_vectors_A": [[8.5202, 0.0, 0.0], [-4.2601, 7.3787, 0.0], [0.0, 0.0, 5.7994]], "fractional_sites": [["Zr", 0.3333, 0.6667, 0.0], ["Zr", 0.6667, 0.3333, 0.5], ["Zr", 0.6667, 0.3333, 0.0], ["Zr", 0.3333, 0.6667, 0.5], ["Zr", 0.2484, 0.0, 0.25], ["Zr", 0.0, 0.2484, 0.25], ["Zr", 0.7516, 0.7516, 0.25], ["Zr", 0.7516, 0.0, 0.75], ["Zr", 0.0, 0.7516, 0.75], ["Zr", 0.2484, 0.2484, 0.75], ["Sn", 0.6089, 0.0, 0.25], ["Sn", 0.0, 0.6089, 0.25], ["Sn", 0.3911, 0.3911, 0.25], ["Sn", 0.3911, 0.0, 0.75], ["Sn", 0.0, 0.3911, 0.75], ["Sn", 0.6089, 0.6089, 0.75]]}, "notes_on_the_results": {"doubts": ["In HSE06 the program warned of a possible lower state, with a gap or unpaired spins, though true metals can get that warning too. None was searched for.", "For a field along at least one axis, the Hall coefficient's sign depends on the scattering."]}, "run_times": ["r²SCAN relaxation of the crystal, with a search for lower electronic states, in our DFT code (16 atoms): 333 s on 32 vCPUs (AMD EPYC 9755).", "r²SCAN Fermi sheets at 295 K, with their orbits in a magnetic field, in our DFT code, in which at least one calculation stopped for want of memory: 110 s on 16 vCPUs (Intel Xeon).", "r²SCAN Fermi sheets at 295 K, with their orbits in a magnetic field, in our DFT code (16 atoms): 60 s on 16 vCPUs (Intel Xeon).", "r²SCAN Fermi sheets at 0 K, with their orbits in a magnetic field, in our DFT code, 2 runs (16 atoms): 47 to 57 s each on 16 vCPUs (AMD EPYC, Intel Xeon).", "PBEsol Fermi sheets at 295 K, with their orbits in a magnetic field, in our DFT code, in which at least one calculation stopped for want of memory: 134 s on 16 vCPUs (Intel Xeon).", "PBEsol Fermi sheets at 295 K, with their orbits in a magnetic field, in our DFT code (16 atoms): 71 s on 16 vCPUs (Intel Xeon).", "LAK Fermi sheets at 295 K, with their orbits in a magnetic field, in our DFT code, in which at least one calculation stopped for want of memory: 112 s on 16 vCPUs (Intel Xeon).", "LAK Fermi sheets at 295 K, with their orbits in a magnetic field, in our DFT code (16 atoms): 41 s on 16 vCPUs (Intel Xeon).", "HSE06 Fermi sheets at 295 K, with their orbits in a magnetic field, in our DFT code (16 atoms): 205 s on 16 vCPUs (AMD EPYC).", "r²SCAN with spin–orbit coupling Fermi sheets at 295 K, with their orbits in a magnetic field, in our DFT code, in which at least one calculation stopped for want of memory: 235 s on 16 vCPUs (AMD EPYC).", "r²SCAN with spin–orbit coupling Fermi sheets at 295 K, with their orbits in a magnetic field, in our DFT code (16 atoms): 118 s on 16 vCPUs (Intel Xeon).", "r²SCAN Fermi sheets at 295 K, for the sum over their triangles, in our DFT code (16 atoms): 203 s on 16 vCPUs (Intel Xeon 6975P-C).", "PBEsol Fermi sheets at 295 K, for the sum over their triangles, in our DFT code, 2 runs (16 atoms): 32 to 237 s each on 16 vCPUs (AMD EPYC, Intel Xeon).", "LAK Fermi sheets at 295 K, for the sum over their triangles, in our DFT code (16 atoms): 71 s on 16 vCPUs (Intel Xeon).", "r²SCAN with spin–orbit coupling Fermi sheets at 295 K, for the sum over their triangles, in our DFT code (16 atoms): 85 s on 16 vCPUs (AMD EPYC)."]}